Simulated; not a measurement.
{"formula": "Sr2MnSbO6", "space_group": "I4/m", "property": "Bader charges", "method": {"name": "r²SCAN+U (U = 1.7 eV on Mn), with Bader's analysis of the density", "program": "our DFT code", "known_error": "In our tests on over 100 crystals, our DFT code's and VASP's mean charges of an element differed by 0.01 e in the median, and by about 0.3 e at most, in perchlorates, where our DFT code's match a calculation with all the electrons."}, "notes": ["A Bader charge is not an oxidation state: in a salt it's usually smaller, and in an alloy it also counts how the atoms share the space.", "Our own script averages the atoms' charges, and gives any maximum of the density on a bond between two like atoms of a non-metal or metalloid to those atoms.", "The values leave out spin–orbit coupling.", "The remaining notes are on the crystal's structure and ground state.", "In our tests on oxides, the gap in r²SCAN with a U missed measured ones by 0.5 eV on average, and was about as often too wide as too narrow.", "r²SCAN+U can choose the wrong magnetic order, or give one to a crystal that really has none."], "values": {"mean_charges_e": {"Sr": 1.63, "Mn": 1.87, "Sb": 3.05, "O": -1.36}, "mean_basin_volumes_Å3": {"Sr": 15.7, "Mn": 7.8, "Sb": 8.6, "O": 12.8}}, "structure": {"cell": {"a": 5.459, "c": 8.385}, "sites": [["Sr", "4d", 0, 0.5, 0.25], ["Mn", "2a", 0, 0, 0], ["Sb", "2b", 0, 0, 0.5], ["O", "4e", 0, 0, 0.2665], ["O", "8h", 0.1999, 0.2915, 0]], "relaxed_in": "r²SCAN+U (U = 1.7 eV on Mn)", "starting_structure": "a calculated one from the Open Quantum Materials Database"}, "ground_state": {"method": "r²SCAN+U", "program": "our DFT code", "energy_above_hull_meV_per_atom": 0, "magnetic_order": "ferromagnetic"}, "notes_on_the_results": {"notes": ["The remaining notes are on the crystal's structure and ground state.", "The crystal's relaxation began in space group P-1 with 10 atoms in the primitive cell, and ended within 0.03 Å of the higher symmetry of space group I4/m.", "The gap depends on the magnetic order: on the k-points of the final runs in r²SCAN+U, an order with opposed spins at +8.2 meV per Mn has a gap about 0.6 eV wider than the given order's."]}, "run_times": {"this_property": ["Our DFT code, r²SCAN+U single point with Bader charges (10 atoms, 8×8×8 k-mesh, spin-polarised): 15 s on 16 vCPUs (AMD EPYC)."]}}